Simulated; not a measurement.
{"formula": "BaTiO3", "space_group": "R3m", "property": "lattice thermal conductivity", "of": {"temperature_K": 300}, "method": {"name": "the phonons' Boltzmann equation with three-phonon, four-phonon and isotope scattering, and wave-like tunnelling between branches, on forces from r²SCAN", "program": "The DFT code, phono3py 4.13 and FourPhonon 1.3, with our own scripts for the force constants", "known_error": "In our test of r²SCAN near 300 K on 44 crystals that are bonded in three dimensions, it lay typically 13% above single crystals' measured values and 50% above polycrystals', and one in ten was off by a factor of 2."}, "notes": ["The conductivity is a mean over directions, for the perfect lattice as it is at 0 K, whether or not that survives to this temperature.", "The force constants were fitted to the forces in 166 randomly displaced supercells, with Born charges found by perturbation theory with r²SCAN.", "The strongest bonds set the cubic forces' share, which says little of a loosely held atom.", "The carriers' medians are weighted by the heat that each mode carries, and that of the free path needn't be the product of the other two. These medians follow whichever modes still carry the heat, so more scattering can raise them.", "Branches are counted from the lowest at each wavevector.", "The phonons' mesh has 3,267 wavevectors, and a listed mode's share of the heat is that of all its equivalent wavevectors together. The modes nearest Γ also stand for the longer waves that the mesh misses, so their shares, and those of the lowest frequencies, depend on the mesh.", "Tunnelling between branches is in the conductivity, and is left out of the shares of the heat and of the medians. Tunnelling isn't calculated again for any figure in grains, with one isotope or without four-phonon scattering.", "The grains' walls are taken to scatter every phonon.", "Wavevectors q are in the reciprocal axes of the conventional cell.", "The remaining notes are on the crystal's structure and ground state.", "The gap in r²SCAN is typically 20 to 30% too narrow, by our tests."], "structure": {"cell": {"a": 5.68, "c": 6.994}, "sites": [["Ba", "3a", 0, 0, 0], ["Ti", "3a", 0, 0, 0.4866], ["O", "9b", 0.1635, 0.8365, 0.3496]], "relaxed_in": "r²SCAN", "starting_structure": "a measured one from the Crystallography Open Database"}, "values": {"conductivity_W_per_m_K": 7.3, "conductivity_by_axis_W_per_m_K": {"a": 7.5, "b": 7.5, "c": 7.0}, "isotopically_pure_conductivity_W_per_m_K": 7.4, "conductivity_in_100_nm_grains_W_per_m_K": 5.1, "lattice_thermal_diffusivity_mm2_per_s": 2.9, "isochoric_heat_capacity_MJ_per_m3_K": 2.56, "heat_carriers": {"median_free_path_nm": 31, "median_speed_km_per_s": 3.5, "median_lifetime_ps": 8.0, "percent_of_heat_capacity_that_carries_half_the_heat": 0.96}, "frequency_below_which_heat_is_carried_cm-1": {"50%": 74, "90%": 334}, "percent_of_heat_by_frequency_cm-1": {"0 to 50": 29, "50 to 100": 38, "100 to 150": 9, "150 to 200": 3, "200 to 250": 5, "250 to 300": 4, "300 to 350": 3, "350 to 400": 6, "over 400": 3}, "percent_of_heat_by_branch": {"1": 22, "2": 27, "3": 26, "4": 2, "5": 3, "6": 4, "7 to 15": 16}, "modes_that_carry_the_most_heat": [{"branch": 3, "at": "q = (1/11, 0, 0)", "equivalent_wavevectors": 6, "frequency_cm-1": 41, "speed_km_per_s": 6.5, "lifetime_ps": 36, "percent_of_heat": 4.8}, {"branch": 3, "at": "q = (0, 0, 1/9)", "equivalent_wavevectors": 2, "frequency_cm-1": 37, "speed_km_per_s": 6.9, "lifetime_ps": 70, "percent_of_heat": 3.3}, {"branch": 3, "at": "q = (0, 1/11, 1/9)", "equivalent_wavevectors": 6, "frequency_cm-1": 55, "speed_km_per_s": 6.4, "lifetime_ps": 27, "percent_of_heat": 2.9}, {"branch": 1, "at": "q = (1/11, 0, 0)", "equivalent_wavevectors": 6, "frequency_cm-1": 23, "speed_km_per_s": 3.7, "lifetime_ps": 64, "percent_of_heat": 2.9}, {"branch": 2, "at": "q = (1/11, 0, 1/9)", "equivalent_wavevectors": 6, "frequency_cm-1": 36, "speed_km_per_s": 4.2, "lifetime_ps": 54, "percent_of_heat": 2.5}, {"branch": 2, "at": "q = (1/11, 0, 0)", "equivalent_wavevectors": 6, "frequency_cm-1": 23, "speed_km_per_s": 4.4, "lifetime_ps": 39, "percent_of_heat": 2.4}, {"branch": 2, "at": "q = (0, 1/11, 1/9)", "equivalent_wavevectors": 6, "frequency_cm-1": 34, "speed_km_per_s": 4.3, "lifetime_ps": 48, "percent_of_heat": 2.3}, {"branch": 3, "at": "q = (1/11, 0, 1/9)", "equivalent_wavevectors": 6, "frequency_cm-1": 51, "speed_km_per_s": 5.9, "lifetime_ps": 24, "percent_of_heat": 2.2}], "heat_capacity_weighted_anharmonic_linewidth_percent_of_frequency": 2.5, "cubic_forces_at_classical_thermal_displacements_percent_of_harmonic": 14, "four_phonon_percent_of_heat_carrying_phonons_scattering": 6, "tunnelling_percent_of_conductivity": 5}, "measured": ["Measured on BaTiO3 (P4mm): thermal conductivity 3 W/(m K) (ceramic).", "Measured on BaTiO3 (P4mm): thermal conductivity 5.5 W/(m K) (in the basal plane, 300 K, steady state).", "Measured on BaTiO3 (P4mm): thermal conductivity 2.6 W/(m K) (single crystal, along c, 295 K, frequency-domain thermoreflectance).", "Measured on BaTiO3 (P4mm): thermal conductivity 4.2 W/(m K) (single crystal, in the basal plane, 295 K, scanning thermal microscopy).", "Measured on BaTiO3 (P4mm): thermal conductivity 4 W/(m K) (along c, 300 K, steady state).", "Measured on BaTiO3 (P4mm): thermal conductivity 6.2 W/(m K) (300 K)."], "ground_state": {"method": "r²SCAN", "program": "dft", "energy_above_hull_meV_per_atom": 0, "magnetic_order": "none"}, "notes_on_the_results": {"notes": ["The conductivity would be 7% higher without four-phonon scattering, and 2% lower in the relaxation-time approximation.", "Our own correction for the longest sound waves, which phono3py's mesh samples poorly, gives 10% of the conductivity.", "A separate calculation of its harmonic spectrum, by frozen waves, found no imaginary mode at its own wavevectors."]}, "run_times": {"this_property": ["Drawing of randomly displaced supercells: 1 s on 4 vCPUs (AMD EPYC).", "r²SCAN single point, 170 runs: from 4 s (20 atoms, 2×2×2 k-mesh) to 24 s (30 atoms, 18 k-points) on 4 vCPUs, summing to 26 min.", "r²SCAN DFPT permittivity and Born charges with their ground state (5 atoms, 128 k-points, 128-point k-mesh for the field's response in a reduced basis): 55 s on 4 vCPUs (AMD EPYC).", "phono3py and FourPhonon, phonon Boltzmann transport with three-phonon scattering and randomly sampled four-phonon processes, after a fit of force constants to given forces (5 atoms, 3,267 three-phonon q-points): 4.5 min on 16 vCPUs (AMD EPYC).", "Together these used 3.0 vCPU-hours."]}}